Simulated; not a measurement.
{"formula": "La8CoRh2Pd", "space_group": "P2/m", "property": "relaxed structure and formation energy", "method": {"name": "r²SCAN", "program": "dft", "known_error": "On alloys and other crystals with few anions or none in our tests, it missed measured formation enthalpies by 0.05 eV per atom and volumes by 1.5% on average. Its competing phases and elements may have used any of our builds. Put on one zero, their energies agreed within 0.13 meV per atom in nine of ten, but about one magnetic run in fifty ended in another state."}, "notes": ["A learned potential took the relaxation's first steps, and DFT finished it. No distortion of lower symmetry was looked for, except any that an order of spins or orbitals brings, so the crystal may be unstable against one.", "The hull is built from a list of measured and predicted phases of these elements, in the same method. Most of those were relaxed by a learned potential and then loosely by DFT, which in a few left the potential's cell as it was.", "In our tests the cohesive energies of 22 transition metals missed by 0.4 eV per atom on average, and a compound carries its elements' errors in proportion.", "The states at the Fermi level are averaged over about 0.1 eV.", "A label such as La1 counts that element's sites, in the structure's order.", "Our list of phases has no other structure of this formula, so none was compared.", "r²SCAN puts the magnetic metals Cr, Fe and Co too low in energy beside many of their compounds, so one that has been made can seem unstable, most of all where that element is among its competing phases. In our tests, the formation energies of CoSb, Co₂P, Zr₂Co, HfCo₂, FeGe, FeSi and Cr₃Si lay about 0.1 to 0.2 eV per atom above measured ones, but those of Pt's alloys with Cr or Fe (CrPt₃, FePt, FePt₃ and Fe₃Pt) lay about as far below."], "values": {"formation_energy_eV_per_atom": -0.406, "energy_above_hull_meV_per_atom": 71, "cohesive_energy_eV_per_atom": 4.67, "band_gap_eV": 0.0, "states_at_fermi_level_per_eV_per_atom": 0.89, "unenhanced_sommerfeld_coefficient_mJ_per_K2_per_mol_of_atoms": 2.09, "density_g_per_cm3": 6.39, "volume_Å3_per_atom": 32.12, "magnetic_order": "none", "dimensions_of_bonding": 3, "is_polar": false, "nearest_neighbours_Å": {"La–Co": 2.68, "La–Rh": 2.8, "La–Pd": 2.93}, "neighbours": {"La1": "2 Rh at 2.86 Å, 1 Co at 3.01 Å and 5 La (2 at 3.74, 1 at 3.76 and 2 at 3.91 Å)", "La2": "2 Rh at 2.80 Å (100° apart), 1 Pd at 3.12 Å and 6 La (1 at 3.62, 3 at 3.99 and 2 at 4.02 Å)", "La3": "1 Co at 2.68 Å, 1 Pd at 2.93 Å, 1 Rh at 3.00 Å and 7 La at 3.61 to 4.02 Å", "Co": "6 La (4 at 2.68 and 2 at 3.01 Å) [octahedron, uneven bonds, angles 82 to 98°]", "Rh": "6 La (2 at 2.80, 2 at 2.86 and 2 at 3.00 Å) [octahedron, angles 80 to 99°]", "Pd": "6 La (4 at 2.93 and 2 at 3.12 Å) [octahedron, angles 76 to 104°]"}, "lowest_mixture_of_other_formulas": [{"formula": "La7Rh3", "space_group": "P6_3mc", "share_of_atoms": 0.556, "formation_energy_eV_per_atom": -0.572, "structure_is_from": "the Materials Project"}, {"formula": "La7Pd3", "space_group": "P6_3mc", "share_of_atoms": 0.278, "formation_energy_eV_per_atom": -0.534, "structure_is_from": "the Materials Project"}, {"formula": "LaCo", "space_group": "P6_3/mmc", "share_of_atoms": 0.167, "formation_energy_eV_per_atom": -0.07, "structure_is_from": "our own calculations"}], "energy_above_that_mixture_meV_per_atom": 71}, "structure": {"cell": {"a": 6.532, "b": 8.584, "c": 6.878, "beta": 91.73}, "sites": [["La", "2m", 0.3579, 0, 0.7335], ["La", "2n", 0.376, 0.5, 0.7316], ["La", "4o", 0.1262, 0.2313, 0.2369], ["Co", "1a", 0, 0, 0], ["Rh", "2l", 0.5, 0.2505, 0.5], ["Pd", "1b", 0, 0.5, 0]], "relaxed_in": "r²SCAN", "before_relaxation": {"source": "a calculated one from the Alexandria database", "space_group": "P2/m", "cell": {"a": 6.749, "b": 8.532, "c": 6.796, "beta": 91.19}, "sites": [["La", "2m", 0.3355, 0, 0.7332], ["La", "2n", 0.35, 0.5, 0.7291], ["La", "4o", 0.1525, 0.2323, 0.2337], ["Co", "1a", 0, 0, 0], ["Rh", "2l", 0.5, 0.2495, 0.5], ["Pd", "1b", 0, 0.5, 0]]}}, "notes_on_the_results": {"notes": ["The formation energy is relative to double hcp La, ferromagnetic fcc Co (lower in r²SCAN than its usual form), fcc Rh and fcc Pd (ferromagnetic in r²SCAN, unlike the real metal; the moments lower that metal by about 10 meV per Pd atom).", "No lower state came from starting with parallel or opposed spins."]}, "run_times": {"relaxation_and_ground_state": ["The learned potential PET-OMat, first guess at the structure, which DFT may not use (12 atoms): 7 s on 4 vCPUs (AMD EPYC).", "r²SCAN single point, 2 runs (12 atoms): 50 s (108 k-points, light settings) and 2.3 min (36 k-points, spin-polarised) on 4 vCPUs (Intel Xeon).", "r²SCAN single point, 12 runs (12 atoms): from 19 s (224 k-points) to 79 s (108 k-points, spin-polarised, light settings) on 16 vCPUs (AMD EPYC), summing to 8.2 min.", "r²SCAN relaxation (12 atoms, 96 k-points, 9 steps): 40 s on 16 vCPUs (AMD EPYC).", "r²SCAN single point with band energies (12 atoms, 108 k-points, bands at 204 k-points): 22 s on 16 vCPUs (AMD EPYC).", "Together these used 2.7 vCPU-hours."]}}